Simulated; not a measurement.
{"material": "Pm-3m TiRu(111) on Fm-3m ThN(100)", "family": "joints between two conductors", "design": {"substrate": "ThN", "film": "TiRu", "fit": 1}, "method": "One abrupt interface between two stoichiometric slabs in vacuum, at 0 K, with the film strained to the substrate. Indices are on the axes of each space group's standard setting. Each crystal was relaxed beforehand in r²SCAN+rVV10 in VASP. The learned potential PET-MAD ranked its faces and endings, and with D3 chose the arrangement, and but for magnetic metals and some other magnets set the film's thinning and inner displacements and each slab's far face, which DFT holds as they are. r²SCAN+rVV10 in our DFT code (PAW, 480 eV, dipole correction) relaxed up to 6 Å on each side of the interface, and the same atoms of each slab alone, for up to three pairs of endings. The values are those of the pair with the highest work of separation less the cost of its two cuts, which is the potential's less what the bare slabs gain in DFT.", "check_against_measurements": {"summary": "The works were compared with published values for 30 pairs. The 6 pairs of solid elements, whose values rest on estimated surface energies, were 0.27 J/m² off (root mean square), but the 24 of a metal on a carbide, nitride or boride, mostly measured as liquid drops and then raised by 28% (the median by which the solid metals' calculated surface energies exceed their liquids' measured surface tensions), were 1.3 J/m² too high on average, and their differences hardly beat predicting none (1.15 against 1.26 J/m²). The work functions of 41 faces, nearly all of elements, were 0.31 eV off, and 0.11 eV too low on average. Works between other compounds, and the distance, are unchecked. About a fifth of the library was added after this comparison: most of its magnets, ordered alloys and semimetals, every crystal of over 24 atoms, and those with Pr, Nd or a noble gas.", "properties": {"work of separation": {"bar": "missed, with an error in a change of 1.18 J/m², against a bar of 0.45 and 1.44 for predicting no change", "least_change_taken_as_resolved": "1.45 J/m²"}, "contact potential": {"bar": "missed, with an error in a change of 0.41 eV, against a bar of 0.30 and 0.82 for predicting no change", "least_change_taken_as_resolved": "0.45 eV"}}}, "warnings": ["Nothing tests how far the two crystals would react in time, or whether this interface could be grown. Other faces, endings or oxygen contents can give very different values."], "substrate": {"formula": "ThN", "space_group": "Fm-3m", "lattice_lengths_A": [5.16, 5.16, 5.16], "face": "(100)", "cells_in_the_ending": 1, "outer_planes_before_relaxing": "ThN, ThN at 2.6 Å", "on_the_relaxed_bare_face": "each element's outermost atom lies at a depth of 0.0 Å for N and 0.0 Å for Th", "bare_work_function_eV": 2.38}, "film": {"formula": "TiRu", "space_group": "Pm-3m", "lattice_lengths_A": [3.064, 3.064, 3.064], "face": "(111)", "cells_in_the_ending": 1, "outer_planes_before_relaxing": "Ru, Ti at 0.9 Å, Ru at 1.8 Å, Ti at 2.7 Å", "on_the_relaxed_bare_face": "each element's outermost atom lies at a depth of 0.0 Å for Ru and 0.7 Å for Ti", "note": "The lattice lengths are the unstrained crystal's, and the bare levels the strained film's.", "bare_work_function_eV": 4.24}, "fit": "5 cells of TiRu(111) on 6 of ThN(100), with [1-21] along [011], in 79.9 Å² and 130 atoms; the film is strained by +1.1% and −2.8% in the plane and +1.0% along its normal", "values": {"work_of_separation_J_per_m2": 3.35, "shortest_distance_across_A": 2.13, "contact_potential_eV": 1.85}, "standard_errors": {}, "definitions": {"work_of_separation_J_per_m2": "The energy to part the interface into two relaxed slabs, with the film still strained.", "shortest_distance_across_A": "The shortest distance between an atom of the substrate and one of the film.", "contact_potential_eV": "The film's work function less the substrate's, on the bare faces that join."}, "search": ["the learned potential PET-MAD, with D3's dispersion, relaxed 32 placings of 2 pairs of endings, and has a work of separation of 3.45 J/m² for this one", "ThN ends, before relaxing and in one cell of its face, in ThN, ThN at 2.6 Å", "TiRu ends, before relaxing and in one cell of its face, in Ru, Ti at 0.9 Å, Ru at 1.8 Å, Ti at 2.7 Å"], "other_endings": ["in the same DFT with TiRu ending in Ti, Ru at 0.9 Å, Ti at 1.8 Å, Ru at 2.7 Å, which ranks 0.58 J/m² behind: contact potential +1.09 eV and work of separation 2.77 J/m², with a bare work function of 3.48 eV for TiRu and Ti–N nearest across (its joined cell's furthest atom, of Ti, moved 0.66 Å)"], "bonding": "shortest distance across 2.13 Å (Ru–N, the film's atom first); contacts within 1.17 times their covalent radii and 0.7 Å of both atoms' shortest: Ru–N 3.8 per nm² at 2.13–2.23 Å, Ru–Th 10.0 per nm² at 2.59–3.56 Å, Ti–Th 7.5 per nm² at 3.18–3.35 Å", "structure": {"cell_A": [[-7.298, 0.0, 0.0], [-3.649, -10.947, 0.0], [0.0, 0.0, 38.4]], "symbols": "Th N Th N Th N Th N Th N Th N Th N Th N Th N Th N Th N Th N Th N Th N Th N Th N Th N Th N Th N Th N Th N Th N Th N Th N Th N Th N Th N Th N Th N Th N Ti Ru Ti Ru Ti Ru Ti Ru Ti Ru Ti Ru Ti Ru Ti Ru Ti Ru Ti Ru Ti Ru Ti Ru Ti Ru Ti Ru Ti Ru Ti Ru Ti Ru Ti Ru Ti Ru Ti Ru Ti Ru Ti Ru Ti Ru Ti Ru Ti Ru Ti Ru Ti Ru Ti Ru Ti Ru Ti Ru Ti Ru Ti Ru Ti Ru Ti Ru Ti Ru", "substrate_atoms": 60, "positions_from_the_learned_potential_A": [[-7.3, -7.3, 7.47], [-5.47, -5.47, 7.54], [-5.47, -5.48, 9.99], [-7.29, -7.3, 9.84], [-7.3, -7.3, 12.49], [-5.47, -5.47, 12.49], [-5.53, -5.47, 14.97], [-7.3, -7.33, 15.09], [-7.27, -7.39, 17.78], [-5.48, -5.47, 17.26], [-7.3, -3.65, 7.47], [-5.47, -1.82, 7.54], [-5.47, -1.83, 9.99], [-7.29, -3.65, 9.84], [-7.3, -3.65, 12.49], [-5.47, -1.82, 12.49], [-5.5, -1.82, 15.02], [-7.3, -3.61, 15.09], [-7.27, -3.55, 17.77], [-5.38, -2.0, 17.44], [-3.65, -7.3, 7.47], [-9.12, -5.47, 7.54], [-9.12, -5.48, 9.99], [-3.65, -7.3, 9.84], [-3.65, -7.3, 12.49], [-1.82, -5.47, 12.49], [-9.08, -5.47, 15.02], [-3.65, -7.3, 15.03], [-3.62, -7.13, 17.53], [-8.97, -5.47, 17.39], [-3.65, -3.65, 7.47], [-1.82, -1.82, 7.54], [-1.82, -1.83, 9.99], [-3.65, -3.65, 9.84], [-3.65, -3.65, 12.49], [-1.82, -1.82, 12.49], [-1.81, -1.8, 15.04], [-3.65, -3.64, 15.03], [-3.62, -3.81, 17.53], [-1.77, -1.82, 17.44], [-3.65, -0.0, 7.47], [-5.47, -9.12, 7.54], [-5.47, -9.12, 9.99], [-7.29, -10.95, 9.84], [-3.65, 0.0, 12.49], [-5.47, -9.12, 12.49], [-5.5, -9.12, 15.02], [-3.65, -0.01, 15.1], [-3.73, -0.28, 17.72], [-5.39, -8.94, 17.44], [-7.3, -0.0, 7.47], [-9.12, -9.12, 7.54], [-9.12, -9.12, 9.99], [-10.94, -10.95, 9.84], [0.0, 0.0, 12.49], [-9.12, -9.12, 12.49], [-9.11, -9.15, 15.04], [-3.65, -10.92, 15.1], [-3.73, -10.66, 17.73], [-9.06, -9.12, 17.44], [-6.34, -1.09, 30.93], [-5.09, -3.28, 30.07], [-3.87, -1.09, 29.36], [-6.29, -1.09, 28.39], [-5.07, -3.28, 27.54], [-3.84, -1.09, 26.61], [-6.26, -1.09, 25.73], [-5.04, -3.28, 24.83], [-3.82, -1.08, 23.94], [-6.24, -1.11, 23.07], [-5.02, -3.28, 22.16], [-3.79, -1.0, 21.33], [-6.22, -1.06, 20.41], [-4.95, -3.08, 19.64], [-2.7, -3.28, 30.93], [-8.74, -5.47, 30.07], [-7.52, -3.28, 29.36], [-2.64, -3.28, 28.39], [-8.72, -5.47, 27.54], [-7.49, -3.28, 26.61], [-2.61, -3.28, 25.73], [-8.69, -5.47, 24.83], [-7.46, -3.29, 23.94], [-2.59, -3.28, 23.06], [-8.62, -5.47, 22.16], [-7.42, -3.33, 21.29], [-2.51, -3.29, 20.45], [-8.68, -5.47, 19.49], [-2.7, -7.66, 30.93], [-8.74, -9.85, 30.07], [-7.52, -7.66, 29.36], [-2.64, -7.66, 28.39], [-8.72, -9.85, 27.54], [-7.49, -7.66, 26.61], [-2.61, -7.66, 25.73], [-8.69, -9.85, 24.83], [-7.46, -7.65, 23.94], [-2.59, -7.66, 23.06], [-8.67, -9.84, 22.18], [-7.42, -7.61, 21.29], [-9.81, -7.65, 20.45], [-8.69, -9.72, 19.53], [-6.34, -5.47, 30.93], [-5.09, -7.66, 30.07], [-3.87, -5.47, 29.36], [-6.29, -5.47, 28.39], [-5.07, -7.66, 27.54], [-3.84, -5.47, 26.61], [-6.26, -5.47, 25.73], [-5.04, -7.66, 24.83], [-3.82, -5.47, 23.93], [-6.23, -5.47, 23.05], [-5.02, -7.66, 22.16], [-3.79, -5.47, 21.28], [-6.12, -5.47, 20.28], [-4.94, -7.87, 19.63], [-6.34, -9.84, 30.93], [-1.44, -1.09, 30.07], [-3.87, -9.85, 29.36], [-6.29, -9.85, 28.39], [-1.42, -1.09, 27.54], [-3.84, -9.85, 26.61], [-6.26, -9.85, 25.73], [-1.39, -1.09, 24.83], [-3.82, -9.85, 23.94], [-6.24, -9.83, 23.07], [-1.37, -1.1, 22.18], [-3.79, -9.94, 21.33], [-6.23, -9.88, 20.41], [-1.4, -1.22, 19.53]], "relaxed_positions_A": [[-7.3, -7.3, 7.47], [-5.47, -5.47, 7.54], [-5.47, -5.48, 9.99], [-7.29, -7.3, 9.84], [-7.3, -7.3, 12.49], [-5.47, -5.47, 12.49], [-5.53, -5.47, 15.03], [-7.31, -7.32, 15.13], [-7.3, -7.38, 17.83], [-5.48, -5.47, 17.37], [-7.3, -3.65, 7.47], [-5.47, -1.82, 7.54], [-5.47, -1.83, 9.99], [-7.29, -3.65, 9.84], [-7.3, -3.65, 12.49], [-5.47, -1.82, 12.49], [-5.5, -1.82, 15.06], [-7.31, -3.62, 15.13], [-7.3, -3.57, 17.83], [-5.45, -1.94, 17.49], [-3.65, -7.3, 7.47], [-9.12, -5.47, 7.54], [-9.12, -5.48, 9.99], [-3.65, -7.3, 9.84], [-3.65, -7.3, 12.49], [-1.82, -5.47, 12.49], [-9.09, -5.47, 15.05], [-3.65, -7.31, 15.13], [-3.64, -7.17, 17.63], [-9.02, -5.47, 17.46], [-3.65, -3.65, 7.47], [-1.82, -1.82, 7.54], [-1.82, -1.83, 9.99], [-3.65, -3.65, 9.84], [-3.65, -3.65, 12.49], [-1.82, -1.82, 12.49], [-1.82, -1.81, 15.06], [-3.66, -3.64, 15.12], [-3.63, -3.77, 17.63], [-1.76, -1.76, 17.46], [-3.65, -0.0, 7.47], [-5.47, -9.12, 7.54], [-5.47, -9.12, 9.99], [-7.29, -10.95, 9.84], [-3.65, 0.0, 12.49], [-5.47, -9.12, 12.49], [-5.5, -9.12, 15.05], [-3.66, -0.01, 15.14], [-3.72, -0.21, 17.76], [-5.45, -9.0, 17.48], [-7.3, -0.0, 7.47], [-9.12, -9.12, 7.54], [-9.12, -9.12, 9.99], [-10.94, -10.95, 9.84], [0.0, 0.0, 12.49], [-9.12, -9.12, 12.49], [-9.12, -9.13, 15.06], [-3.66, -10.93, 15.14], [-3.72, -10.74, 17.77], [-9.05, -9.19, 17.47], [-6.33, -1.1, 31.04], [-5.07, -3.29, 30.17], [-3.85, -1.1, 29.46], [-6.27, -1.1, 28.5], [-5.05, -3.29, 27.64], [-3.82, -1.1, 26.72], [-6.24, -1.1, 25.83], [-5.02, -3.29, 24.94], [-3.8, -1.09, 24.04], [-6.22, -1.11, 23.17], [-5.01, -3.28, 22.26], [-3.78, -1.01, 21.43], [-6.22, -1.05, 20.48], [-4.94, -3.02, 19.74], [-2.68, -3.28, 31.04], [-8.72, -5.48, 30.17], [-7.5, -3.28, 29.46], [-2.63, -3.29, 28.5], [-8.7, -5.47, 27.64], [-7.47, -3.29, 26.72], [-2.59, -3.29, 25.83], [-8.67, -5.48, 24.94], [-7.43, -3.29, 24.05], [-2.57, -3.29, 23.17], [-8.61, -5.48, 22.27], [-7.41, -3.34, 21.38], [-2.5, -3.31, 20.57], [-8.73, -5.48, 19.56], [-2.68, -7.66, 31.04], [-8.72, -9.85, 30.17], [-7.5, -7.66, 29.46], [-2.63, -7.66, 28.5], [-8.7, -9.85, 27.64], [-7.47, -7.66, 26.72], [-2.59, -7.66, 25.83], [-8.67, -9.85, 24.94], [-7.44, -7.66, 24.05], [-2.57, -7.66, 23.17], [-8.65, -9.84, 22.28], [-7.41, -7.61, 21.38], [-9.8, -7.63, 20.56], [-8.74, -9.68, 19.61], [-6.33, -5.47, 31.04], [-5.07, -7.66, 30.17], [-3.85, -5.47, 29.46], [-6.27, -5.48, 28.5], [-5.05, -7.66, 27.64], [-3.82, -5.48, 26.72], [-6.24, -5.48, 25.83], [-5.02, -7.66, 24.94], [-3.8, -5.48, 24.03], [-6.21, -5.48, 23.14], [-5.01, -7.68, 22.26], [-3.79, -5.48, 21.4], [-6.15, -5.48, 20.34], [-4.94, -7.94, 19.74], [-6.33, -9.85, 31.04], [-1.42, -1.1, 30.17], [-3.85, -9.85, 29.46], [-6.27, -9.85, 28.5], [-1.4, -1.1, 27.64], [-3.82, -9.85, 26.72], [-6.24, -9.85, 25.83], [-1.38, -1.1, 24.94], [-3.8, -9.86, 24.04], [-6.22, -9.85, 23.17], [-1.35, -1.11, 22.29], [-3.78, -9.94, 21.43], [-6.22, -9.9, 20.49], [-1.44, -1.28, 19.6]], "largest_force_eV_per_A": 0.015}, "run_times": ["structure search with the learned potential PET-MAD and D3 (130 atoms): 185 s on 16 vCPUs (AMD EPYC).", "r²SCAN+rVV10 relaxation of a slab in our DFT code, 3 runs (60 to 130 atoms): 287 to 3,808 s each on 16 vCPUs (AMD EPYC, Intel Xeon).", "r²SCAN+rVV10 single point of a slab in our DFT code, 2 runs (130 atoms): 1,856 to 1,950 s each on 60 vCPUs (Intel Xeon).", "r²SCAN+rVV10 single point of a slab in our DFT code (60 atoms): 239 s on 16 vCPUs (AMD EPYC).", "r²SCAN+rVV10 relaxation of a slab in our DFT code, 2 runs (70 atoms): 47 to 66 s each on 16 vCPUs (AMD EPYC).", "r²SCAN+rVV10 single point of a slab in our DFT code, 2 runs (70 atoms): 91 to 190 s each on 16 vCPUs (Intel Xeon)."]}